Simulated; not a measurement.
{"formula": "HgO", "space_group": "Pnma", "property": "core-level binding energy in X-ray photoemission", "of": {"line": "O 1s"}, "method": {"name": "HSE06 without the valence electrons' spin–orbit coupling, with a core electron taken out of one atom in a supercell of 32 atoms, and the valence electrons relaxed (ΔSCF)", "program": "dft", "known_error": "In our tests without moments, this calculation in HSE06 missed 25 measured lines of B to Ti by 0.45 eV on average, mostly on the low side."}, "notes": ["The hole leaves the supercell charged. The DFT code adds 0.46 eV for its periodic images, with the electrons' permittivity of 4.9 to 6.9 that it gives in r²SCAN.", "Counted from the valence band's top, an energy tells as much of that top as of the atom's charge, and a spectrum that is counted from the Fermi level would lie higher.", "The energies are the calculation's own, with no measured line to set their scale. In the supercell, the DFT code's search for a lower state of the electrons was off. Satellites, vibrations and surfaces are left out.", "The remaining notes are on the crystal's structure and ground state.", "The gap in r²SCAN+rVV10 is typically 20 to 30% too narrow, by our tests."], "structure": {"cell": {"a": 6.642, "b": 5.483, "c": 3.519}, "sites": [["Hg", "4c", 0.1143, 0.25, 0.2491], ["O", "4c", 0.3634, 0.25, 0.5858]], "relaxed_in": "r²SCAN+rVV10", "starting_structure": "a measured one from the Crystallography Open Database"}, "values": {"binding_energy_from_the_valence_band_top_eV": 527.05, "counted_from": "the valence band's top"}, "ground_state": {"method": "r²SCAN+rVV10", "program": "dft", "energy_above_hull_meV_per_atom": 0, "magnetic_order": "none"}, "notes_on_the_results": {"notes": ["The same calculation in plain r²SCAN gives 528.45 eV. Part of that difference is the core's own, and alike in all of the element's crystals."]}, "run_times": {"this_property": ["HSE06 single point (8 atoms, 64 k-points): 44 s on 16 vCPUs (Intel Xeon).", "r²SCAN DFPT permittivity and Born charges with their ground state (8 atoms, 144 k-points, 576-point k-mesh for the field's response in a reduced basis): 86 s on 16 vCPUs (Intel Xeon).", "pydefect, image-charge correction: 1 s on 4 vCPUs (AMD EPYC).", "HSE06 ΔSCF core-level binding energy from a ground state and a spin-polarised core-hole run (32 atoms, 16 k-points): 16 min on 16 vCPUs (Intel Xeon).", "r²SCAN+rVV10 single point (8 atoms, 64 k-points): 5 s on 4 vCPUs (Intel Xeon).", "r²SCAN single point (8 atoms, 64 k-points): 5 s on 4 vCPUs (Intel Xeon).", "r²SCAN ΔSCF core-level binding energy from a ground state and a spin-polarised core-hole run (32 atoms, 16 k-points): 45 s on 16 vCPUs (AMD EPYC).", "Together these used 5.1 vCPU-hours."]}}